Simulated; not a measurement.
{"formula": "Ba2CuHgO4", "space_group": "P4/mmm", "property": "barrier to an ion's migration", "of": {"ion": "Ba", "charge": 2, "mechanism": "interstitial", "path": "the easiest"}, "method": {"name": "r²SCAN in a supercell, on paths from nudged elastic bands in the learned potential PET-OMat", "program": "The DFT code, with UPET 0.3.1 and ASE 3.30 for the paths", "known_error": "For insulators' own interstitials we have compared only four barriers with measurements, and plain r²SCAN was 0.2 to 0.4 eV too low for F in three fluorites, and 0.06 for Ag in AgBr; none of those tests was on a magnet."}, "notes": ["The values leave out spin–orbit coupling.", "The remaining notes are on the crystal's structure and ground state.", "r²SCAN can choose the wrong magnetic order, or give one to a crystal that really has none."], "caution": "Some of these results are doubtful; see the notes after them.", "structure": {"cell": {"a": 3.888, "c": 9.632}, "sites": [["Ba", "2g", 0, 0, 0.196], ["Cu", "1c", 0.5, 0.5, 0], ["Hg", "1d", 0.5, 0.5, 0.5], ["O", "2f", 0, 0.5, 0], ["O", "2h", 0.5, 0.5, 0.2948]], "relaxed_in": "r²SCAN", "starting_structure": "a calculated one from the Materials Project"}, "values": {"barrier_eV": null}, "ground_state": {"method": "r²SCAN", "program": "dft", "energy_above_hull_meV_per_atom": 0, "magnetic_order": "antiferromagnetic"}, "notes_on_the_results": {"notes": ["No barrier is given, since with the charge of Ba as a simple ion, the supercell of one of the interstitial's forms has no gap left, so either that isn't its charge or the supercell is too small.", "The search ran in the learned potential PET-OMat, in a supercell of 128 atoms that repeats every 11.0 Å, with the crystal's lattice held. The interstitial is made by adding Ba²⁺, against a uniform background charge.", "As the potential relaxes it in this supercell, without DFT, the interstitial can rest in several forms. Form A is at (0.24, 0.24, 0.50), with 2 O at 2.36 Å, 3 Hg at 3.22 to 3.29 Å and 2 Ba at 3.39 Å (1 atom of Hg has moved 1.8 Å). Form B, which is 0.07 eV higher, is at (0.00, 0.29, 0.50), with 4 O at 2.63 Å, 4 Hg at 3.33 to 3.75 Å and 2 Ba at 3.30 Å (2 atoms of Hg have moved up to 1.3 Å). In r²SCAN, form A is the lowest, and form B is 0.77 eV higher.", "Energies are counted from the interstitial's lowest form, and the potential's values, in the same supercell, are in brackets. Those values, all of the potential's other figures below and the lengths of the hops come from structures that the potential relaxed and DFT didn't. The interstitial's hops calculated in r²SCAN are one from form A to form B, of 0.93 Å in the ab plane, with its saddle at 0.87 eV (0.22); one from form A to form A, of 2.00 Å along a, at 1.05 eV (0.41).", "The potential's own energies, on structures that it relaxed and DFT didn't, give 0.41 eV in this supercell. Taken as they stand, DFT's give a path in the ab plane at 1.05 eV. That figure fails a check, so it may be far off, and doesn't count as a value.", "In the supercell the potential has 0.41 eV for the saddle that limits its own easiest path, and on the same structures, with no atom moved, a second potential, MACE-MPA-0, has 0.38 eV.", "The remaining notes are on the crystal's structure and ground state.", "Without a U, the gap in r²SCAN of a compound with moments on an open d shell can be several times too narrow."]}, "run_times": {"this_property": ["The learned potential PET-OMat, relaxations and nudged elastic bands for an interstitial's hops, then single points of the smaller cell in MACE-MPA-0 (129 atoms, at least 5 paths, minima and saddles relaxed again with 257 atoms): 14 min on 16 vCPUs (AMD EPYC).", "The learned potential PET-OMat, finite-difference Hessian to precondition DFT's steps, 4 runs (129 atoms): 2.6 min each on 4 vCPUs (AMD EPYC), summing to 10 min.", "r²SCAN single point, 17 runs (129 atoms, 4 k-points, spin-polarised, charged cell): 85 s to 5.5 min each on 16 vCPUs (AMD EPYC), summing to 42 min.", "Together these used 16 vCPU-hours."]}}